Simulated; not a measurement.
{"formula": "ZnAl2S4", "space_group": "Fd-3m", "property": "point defect", "of": {"defect": "In on Zn's site"}, "method": {"name": "HSE06 supercell at one k-point, with the atoms held where r²SCAN left them after a search in PBEsol, and corrected for its size", "program": "VASP 6.6.1, with our DFT code for the band gap and the permittivities, and pydefect 0.10.1 for the correction", "known_error": "Twenty donors' levels were 0.13 eV from measured ones on average, but the eight deeper than 0.1 eV were 0.3 off and the worst 1.2."}, "notes": ["Charges from +1 to −1 were calculated, in a supercell of 56 atoms whose images lie 10.0 Å apart. There, at one mean-value k-point, away from Γ, VASP relaxed ten defect structures with PBEsol, and then, with r²SCAN, the best at each charge that the defect held. A relaxation stops, often at its first step in the second functional, once it is predicted to gain under 4 meV more in the first or 8 meV in the second, and that gain is counted. One that runs out of steps may have up to 50 meV left. The size correction (after Kumagai and Oba) uses a static permittivity of 10.6.", "Only the nearest neighbours are listed, so longer bonds may be left out.", "The remaining notes are on the crystal's structure and ground state.", "The gap in r²SCAN is typically 20 to 30% too narrow, by our tests."], "caution": "Some of these results are doubtful; see the notes after them.", "values": {"host_band_gap_eV": 3.43, "stable_charges": [1, -1], "transition_levels": [{"charges": "+1/-1", "above_valence_band_eV": 3.04, "below_conduction_band_eV": 0.39}]}, "structure": {"origin_choice": 2, "cell": {"a": 10.017}, "sites": [["Zn", "8a", 0.125, 0.125, 0.125], ["Al", "16d", 0.5, 0.5, 0.5], ["S", "32e", 0.2593, 0.2593, 0.2593]], "relaxed_in": "r²SCAN", "starting_structure": "a measured one from the Crystallography Open Database"}, "ground_state": {"method": "r²SCAN", "program": "our DFT code", "energy_above_hull_meV_per_atom": 0, "magnetic_order": "none"}, "notes_on_the_results": {"notes": ["VASP then ran HSE06 on three of the defect's structures and on the perfect cell, with the atoms held. Those are the states that were stable in r²SCAN or might become so, and the hybrid hasn't tested any other charge. The valence-band top is the perfect cell's highest level, moved by r²SCAN's step from its k-point to the true top, and the gap of 3.4 eV is HSE06's by our DFT code.", "As the Fermi level rises through the gap, the defect's charge goes from +1 to −1. (+1/−1) lies 3.04 eV above the valence-band top and 0.39 eV below the conduction-band bottom. It takes more than one electron at once (negative U), and there the charge 0 lies 0.16 eV higher.", "Counting from the valence-band top, the study from r²SCAN's energies, in the same gap, has (+1/−1) at 3.05 eV.", "At a charge of +1, it has 4 S at 2.43 Å, where Zn had 4 S at 2.33 Å. At a charge of −1, it has 3 S at 2.50 Å and 1 Zn at 2.94 Å, where Zn had 4 S at 2.33 Å (of which 1 S is now 3.70 Å away), and lies 1.4 Å off the site.", "HSE06 often makes so wide a gap too narrow, by a few tenths of an eV or, in the widest, by over 2 eV, so levels may lie further from one edge or both than is given, and one just inside the true gap may be missed."]}, "run_times": {"this_property": ["Our DFT code, r²SCAN single point (14 atoms, 4×4×4 k-mesh): 5 s on 4 vCPUs (Intel Xeon).", "Our DFT code, HSE06 single point with band energies (14 atoms, 4×4×4 k-mesh, bands at 1 k-point): 45 s on 16 vCPUs (Intel Xeon).", "Our DFT code, r²SCAN single point with band energies (14 atoms, 4×4×4 k-mesh, bands at 4 k-points): 5 s on 4 vCPUs (Intel Xeon).", "Our DFT code, r²SCAN DFPT Γ-point phonons, permittivity and Born charges with their ground state (14 atoms, 4×4×4 k-mesh, further k-points of its own for the field's response): 23 s on 16 vCPUs (Intel Xeon).", "pydefect, finite-size charge corrections, 11 runs: 2 to 3 s each on 4 vCPUs, summing to 28 s.", "Its runs, timed or not, include those on the perfect crystal, and the semilocal search for the defect's structures."]}}